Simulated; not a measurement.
{"formula": "Cs3RuOF5", "space_group": "I4mm", "property": "refractive index and optical absorption", "method": {"name": "r²SCAN by independent particles, moved to HSE06's gap, without excitons, local fields, phonons or spin–orbit coupling", "program": "dft", "known_error": "We have no test on magnets, and in our tests on 54 other crystals with direct gaps over 1.2 eV, it missed the refractive index measured below the gap by 3% on average."}, "notes": ["The onsets share the error of HSE06's gap. In our one test on a magnet of a 4d or 5d metal HSE06's gap was about 2 eV wider than the measured one, and in 44 magnetic insulators of 3d metals it missed by 0.7 eV on average.", "The remaining notes are on the crystal's structure and ground state.", "r²SCAN can choose the wrong magnetic order, or give one to a crystal that really has none."], "caution": "Some of these results are doubtful; see the notes after them.", "structure": {"cell": {"a": 6.755, "c": 9.461}, "sites": [["Cs", "2a", 0, 0, 0], ["Cs", "4b", 0, 0.5, 0.2482], ["Ru", "2a", 0, 0, 0.4879], ["O", "2a", 0, 0, 0.3006], ["F", "2a", 0, 0, 0.7042], ["F", "8c", 0.2089, 0.2089, 0.4999]], "relaxed_in": "r²SCAN", "starting_structure": "a calculated one from the Open Quantum Materials Database"}, "values": {"refractive_index_at_long_wavelengths": 1.61, "electronic_permittivity": 2.58, "refractive_index_at_589_nm": 1.62, "refractive_index_at_589_nm_by_polarisation": {"across c": 1.58, "along c": 1.71}, "birefringence_at_long_wavelengths": 0.117, "birefringence_at_589_nm": 0.131, "abbe_number": 45, "onset_of_direct_absorption_at_1_per_μm_eV": 3.77, "onset_above_band_gap_eV": 0.5, "onset_of_direct_absorption_at_10_per_μm_eV": 5.77, "direct_absorption_at_589_nm_per_μm": 0, "efficiency_of_an_ideal_solar_cell_0.5_μm_thick_by_direct_absorption_percent": 0.3}, "ground_state": {"method": "r²SCAN", "program": "dft", "energy_above_hull_meV_per_atom": 22, "magnetic_order": "antiferromagnetic"}, "notes_on_the_results": {"notes": ["Every transition is moved up by 1.73 eV, which makes the least direct gap 3.28 eV, as in HSE06. That is also its band gap.", "The transition across r²SCAN's least direct gap is forbidden or nearly so: its Kane energy 2|p|²/m is under 0.01 eV. No transition at that point up to 3.0 eV higher has a mean Kane energy of 1 eV.", "Direct absorption that is under 1 per μm, but can still matter in a thick piece, begins at the least direct gap of 3.28 eV.", "The polarisations' onsets lie close together: their spread, from where one reaches 1 per μm to where all do, is 0.02 eV.", "Up to 10 eV, the mean ε₂, smoothed by 0.1 eV, has peaks of 0.12 at 3.8 eV, 3.5 at 5.9 eV, 1.0 at 7.3 eV and 2.8 at 8.7 eV.", "The shift exceeds the gap that it corrects, so the strength of the absorption near the edge is uncertain. Where that absorption is strong, the index is uncertain too, even at long wavelengths. In a magnet one shift for all transitions is crude, and those within an ion's own shell, which colour many such crystals, are missing.", "The order of its spins splits polarisations that the given structure makes alike, so the spread of the onsets is unsure, and the birefringence may owe something to that order.", "The remaining notes are on the crystal's structure and ground state.", "Without a U, the gap in r²SCAN of a compound with moments on an open d shell can be several times too narrow.", "The ground state leaves out spin–orbit coupling, which is strong on Ru, and can change or remove the moments, and with them the order and any gap."]}, "run_times": {"this_property": ["HSE06 single point with band energies (20 atoms, 3×3×3 k-mesh, bands at 6 k-points, spin-polarised): 62 s on 16 vCPUs (Intel Xeon).", "r²SCAN single point with independent-particle optics (20 atoms, 96 k-points, 24-point k-mesh for the optics, 176 bands, k·p interpolation between the k-points, spin-polarised): 1.9 min on 16 vCPUs (Intel Xeon).", "r²SCAN single point with independent-particle optics (20 atoms, 96 k-points, 1 k-point for the optics, 43 empty bands, spin-polarised): 83 s on 16 vCPUs (Intel Xeon).", "Together these used 70 vCPU-minutes."]}}